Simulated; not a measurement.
{"formula": "AgAuF", "space_group": "P3m1", "property": "electric field gradients and quadrupole couplings", "method": {"name": "r²SCAN", "program": "dft", "known_error": "In our tests on 74 crystals, 83 quadrupole couplings of various elements lay typically 10% from the measured ones, and within 25% four times in five, though small ones can be far off."}, "notes": ["Spin–orbit coupling is left out, which can move the gradients at and beside Au. In our tests it moved some heavy elements' by next to nothing, and Bi's in Bi₂Se₃ by over half."], "caution": "Some of these results are doubtful; see the notes after them.", "structure": {"cell": {"a": 2.952, "c": 5.942}, "sites": [["Ag", "1a", 0, 0, 0], ["Au", "1b", "1/3", "2/3", 0.378], ["F", "1c", "2/3", "1/3", 0.7227]], "relaxed_in": "r²SCAN", "starting_structure": "a calculated one from the Alexandria database"}, "values": {"sites": null}, "ground_state": {"method": "r²SCAN", "program": "dft", "energy_above_hull_meV_per_atom": 76, "magnetic_order": "none"}, "notes_on_the_results": {"notes": ["The gradients are for atoms at rest. Vzz is the tensor's principal value of largest size, in 10²¹ V/m², and η its asymmetry. C_Q is the size of eQVzz/h, for ¹⁹⁷Au, which has spin 3/2 and Q = +547 mb (Stone, IAEA, INDC(NDS)-0833, 2021). None is given as a value, since a gradient at Au didn't settle.", "The gradient at Au didn't settle, since its Vzz of about −0.25 changes by 0.08 on a coarser mesh of k-points.", "Vzz at other sites: Ag −6.54, F +6.70.", "At another element's site that isn't called unsure, a coarser mesh of k-points may change the gradient by up to a quarter, or by 0.04 × 10²¹ V/m² where it is small."]}, "run_times": {"this_property": ["r²SCAN single point with electric field gradients (3 atoms, 27,436 k-points, 800 eV cutoff): 48 s on 16 vCPUs (AMD EPYC).", "r²SCAN single point with electric field gradients (3 atoms, 10,752 k-points, 800 eV cutoff): 71 s on 4 vCPUs (AMD EPYC).", "Together these used 18 vCPU-minutes."]}}